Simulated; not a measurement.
{"formula": "Dy2NiMnO6", "space_group": "P2_1/c", "property": "phonon spectrum", "method": {"name": "harmonic phonons by finite displacements in r²SCAN+U", "program": "Our DFT code for the forces and phonopy 4.13 for the interpolation, with our own scripts for the force constants and sums", "known_error": "In our tests of r²SCAN on magnetic insulators, mostly with a U, the highest optical frequency at Γ, without any longitudinal shift, was typically 1% from the measured one and at worst 35% (17 crystals), and the entropy, which lacks the spins' part, up to 22% too low (4)."}, "notes": ["The force constants are from frozen waves at 8 distinct wavevectors, on a superlattice that is at least 10 Å across.", "The LO–TO splitting is from Born charges and ε∞ found by perturbation theory in our DFT code with PBEsol+U, on the crystal as relaxed in PBEsol+U, with a U of 3.9 eV on Mn and 6.2 eV on Ni, so the longitudinal modes and the highest frequency are less sure than the rest.", "The optical frequencies at Γ are without the shift of the longitudinal modes.", "The sums over the modes are given whether or not the crystal survives to each temperature, and leave out anharmonicity, thermal expansion and the spins' part.", "The sums also lack the part of the 4f electrons that are held in the core.", "An instability between the calculated wavevectors could be missed, as could a weak one to a uniform strain.", "The Debye temperature is that of a Debye spectrum with the same mean frequency, and can lie far from the usual one, which rests on the sound waves.", "The dispersion's lines are in the reciprocal axes of the conventional cell, and run from Γ up to the wave that doubles the primitive cell. A point with * is interpolated, which is least sure for the lowest branches, and can make a real mode imaginary. At ζ = 0 the longitudinal modes have their shift for that direction.", "Wavevectors q are in the reciprocal axes of the conventional cell.", "Our tests of these vibrations against measurement had no crystal with a partly filled 4f shell in the core.", "The remaining notes are on the crystal's structure and ground state.", "Dy is calculated as trivalent, with its 4f electrons held in the core, so their moment and levels are left out. Its PAW file is pslibrary's, regenerated with an added f projector that was set by agreement with VASP.", "In our tests on oxides, the gap in r²SCAN with a U missed measured ones by 0.5 eV on average, and was about as often too wide as too narrow.", "r²SCAN+U can choose the wrong magnetic order, or give one to a crystal that really has none."], "structure": {"cell": {"a": 5.211, "b": 5.541, "c": 9.083, "beta": 124.54}, "sites": [["Dy", "4e", 0.2296, 0.0717, 0.749], ["Ni", "2a", 0, 0, 0], ["Mn", "2d", 0.5, 0, 0.5], ["O", "4e", 0.1512, 0.1872, 0.4487], ["O", "4e", 0.2614, 0.7082, 0.444], ["O", "4e", 0.364, 0.0342, 0.2581]], "relaxed_in": "r²SCAN+U (U = 2.4 eV on Ni and 1.7 eV on Mn)", "starting_structure": "a calculated one from the Open Quantum Materials Database"}, "values": {"has_imaginary_modes": false, "highest_frequency_cm-1": 675, "optical_frequencies_at_gamma_cm-1": [88, 107, 111, 118, 133, 133, 140, 151, 166, 176, 177, 179, 185, 198, 218, 262, 267, 273, 275, 276, 289, 295, 301, 311, 318, 324, 348, 352, 355, 372, 388, 412, 416, 420, 421, 433, 449, 464, 471, 489, 492, 495, 510, 512, 520, 527, 529, 533, 547, 553, 560, 569, 579, 600, 610, 641, 650], "highest_longitudinal_frequency_at_gamma_cm-1": 669, "frequencies_at_zone_boundary_cm-1": {"q = (0, 0, 1/2)": [67, 67, 77, 77, 107, 107, 116, 116, 136, 136, 149, 149, 177, 177, 191, 191, 226, 226, 264, 264, 268, 268, 282, 282, 293, 293, 310, 310, 344, 344, 353, 353, 386, 386, 412, 412, 418, 418, 448, 448, 482, 482, 493, 493, 513, 513, 516, 516, 535, 535, 541, 541, 552, 552, 565, 565, 650, 650, 663, 663], "q = (1/2, 1/2, 1/2)": [79, 79, 94, 94, 104, 104, 107, 107, 125, 125, 162, 162, 180, 180, 199, 199, 216, 216, 242, 242, 267, 267, 281, 281, 285, 285, 308, 308, 337, 337, 358, 358, 399, 399, 421, 421, 422, 422, 448, 448, 461, 461, 484, 484, 504, 504, 508, 508, 550, 550, 552, 552, 574, 574, 602, 602, 609, 609, 646, 646], "q = (1/2, 1/2, 0)": [84, 84, 88, 88, 99, 99, 105, 105, 137, 137, 140, 140, 204, 204, 205, 205, 236, 236, 249, 249, 251, 251, 264, 264, 287, 287, 297, 297, 338, 338, 372, 372, 390, 390, 411, 411, 434, 434, 448, 448, 462, 462, 481, 481, 504, 504, 513, 513, 542, 542, 548, 548, 574, 574, 582, 582, 639, 639, 652, 652], "q = (0, 1/2, 1/2)": [85, 85, 87, 87, 98, 98, 110, 110, 133, 133, 142, 142, 215, 215, 221, 221, 229, 229, 245, 245, 248, 248, 262, 262, 274, 274, 325, 325, 326, 326, 357, 357, 381, 381, 420, 420, 444, 444, 445, 445, 475, 475, 481, 481, 511, 511, 529, 529, 537, 537, 550, 550, 552, 552, 555, 555, 654, 654, 675, 675], "q = (0, 1/2, 0)": [87, 87, 92, 92, 113, 113, 119, 119, 130, 130, 133, 133, 176, 176, 225, 225, 226, 226, 236, 236, 258, 258, 268, 268, 295, 295, 321, 321, 331, 331, 345, 345, 393, 393, 409, 409, 439, 439, 454, 454, 474, 474, 481, 481, 510, 510, 522, 522, 539, 539, 545, 545, 560, 560, 587, 587, 646, 646, 654, 654], "q = (1/2, 0, 1/2)": [88, 88, 93, 93, 96, 96, 117, 117, 121, 121, 146, 146, 185, 185, 218, 218, 227, 227, 242, 242, 259, 259, 272, 272, 294, 294, 309, 309, 330, 330, 373, 373, 383, 383, 402, 402, 431, 431, 459, 459, 462, 462, 486, 486, 499, 499, 513, 513, 531, 531, 550, 550, 576, 576, 586, 586, 648, 648, 656, 656], "q = (1/2, 0, 0)": [89, 92, 97, 98, 104, 108, 108, 111, 117, 120, 125, 135, 213, 218, 224, 225, 226, 230, 236, 238, 245, 259, 265, 274, 275, 278, 305, 322, 326, 348, 364, 375, 378, 378, 396, 401, 435, 436, 445, 459, 472, 477, 481, 481, 492, 510, 517, 523, 523, 542, 546, 549, 553, 560, 582, 584, 656, 657, 663, 673]}, "dispersion_cm-1": {"(ζ, 0, 0)": {"ζ = 0": [0, 0, 0, 88, 107, 111, 118, 133, 133, 140, 151, 166, 176, 177, 184, 198, 200, 218, 262, 267, 275, 276, 284, 292, 301, 311, 317, 318, 324, 348, 352, 355, 372, 388, 412, 416, 420, 421, 433, 457, 471, 489, 491, 495, 510, 512, 520, 522, 527, 533, 535, 547, 553, 560, 572, 600, 610, 641, 650, 656], "ζ = 1/4*": [65, 66, 85, 103, 104, 105, 113, 122, 125, 128, 136, 152, 188, 194, 197, 201, 209, 222, 247, 256, 264, 271, 278, 282, 294, 297, 307, 316, 337, 338, 364, 370, 378, 385, 402, 404, 424, 426, 449, 457, 468, 478, 487, 495, 497, 508, 513, 523, 528, 542, 545, 549, 554, 564, 570, 588, 641, 650, 653, 666], "ζ = 1/2": [89, 92, 97, 98, 104, 108, 108, 111, 117, 120, 125, 135, 213, 218, 224, 225, 226, 230, 236, 238, 245, 259, 265, 274, 275, 278, 305, 322, 326, 348, 364, 375, 378, 378, 396, 401, 435, 436, 445, 459, 472, 477, 481, 481, 492, 510, 517, 523, 523, 542, 546, 549, 553, 560, 582, 584, 656, 657, 663, 673]}, "(0, ζ, 0)": {"ζ = 0": [0, 0, 0, 88, 107, 111, 118, 133, 133, 140, 151, 166, 176, 177, 179, 185, 203, 221, 262, 267, 273, 275, 284, 289, 295, 311, 317, 322, 331, 348, 352, 355, 372, 388, 416, 418, 420, 421, 449, 456, 464, 471, 491, 495, 505, 510, 520, 527, 528, 529, 533, 553, 560, 569, 579, 599, 610, 641, 650, 655], "ζ = 1/4*": [50, 54, 81, 91, 108, 110, 119, 127, 131, 135, 137, 153, 174, 183, 194, 204, 210, 215, 257, 259, 264, 265, 279, 283, 296, 302, 318, 321, 326, 344, 348, 351, 385, 393, 403, 412, 431, 433, 453, 454, 464, 478, 487, 490, 506, 508, 521, 523, 527, 539, 541, 555, 557, 563, 580, 595, 628, 643, 649, 659], "ζ = 1/2": [87, 87, 92, 92, 113, 113, 119, 119, 130, 130, 133, 133, 176, 176, 225, 225, 226, 226, 236, 236, 258, 258, 268, 268, 295, 295, 321, 321, 331, 331, 345, 345, 393, 393, 409, 409, 439, 439, 454, 454, 474, 474, 481, 481, 510, 510, 522, 522, 539, 539, 545, 545, 560, 560, 587, 587, 646, 646, 654, 654]}, "(0, 0, ζ)": {"ζ = 0": [0, 0, 0, 88, 107, 111, 118, 133, 133, 140, 151, 166, 177, 179, 184, 198, 205, 218, 262, 267, 273, 275, 276, 291, 301, 311, 317, 324, 324, 348, 352, 355, 372, 388, 412, 418, 420, 421, 433, 463, 471, 489, 491, 495, 497, 510, 512, 520, 527, 530, 533, 547, 553, 560, 570, 600, 610, 641, 650, 669], "ζ = 1/4*": [36, 41, 67, 87, 103, 106, 115, 126, 135, 140, 147, 160, 178, 178, 186, 197, 213, 226, 262, 267, 269, 273, 273, 290, 295, 306, 311, 314, 340, 345, 351, 357, 378, 389, 412, 413, 419, 421, 438, 458, 476, 487, 489, 496, 509, 510, 514, 519, 526, 535, 538, 545, 547, 560, 568, 577, 636, 647, 651, 669], "ζ = 1/2": [67, 67, 77, 77, 107, 107, 116, 116, 136, 136, 149, 149, 177, 177, 191, 191, 226, 226, 264, 264, 268, 268, 282, 282, 293, 293, 310, 310, 344, 344, 353, 353, 386, 386, 412, 412, 418, 418, 448, 448, 482, 482, 493, 493, 513, 513, 516, 516, 535, 535, 541, 541, 552, 552, 565, 565, 650, 650, 663, 663]}}, "density_of_states": {"bin_width_cm-1": 40, "percent_of_modes": [0, 2, 11, 7, 3, 7, 9, 7, 6, 5, 6, 7, 9, 9, 5, 1, 6]}, "mean_frequency_cm-1": 351, "mean_frequency_by_element_cm-1": {"Dy": 135, "Ni": 241, "Mn": 354, "O": 442}, "debye_temperature_of_the_mean_frequency_K": 674, "widest_gap_cm-1": 7, "branch_groups": [{"branches": 12, "range_cm-1": [0, 166], "kinetic_energy_percent": {"Dy": 85}}, {"branches": 44, "range_cm-1": [173, 602], "kinetic_energy_percent": {"O": 71, "Ni": 12, "Mn": 12}}, {"branches": 4, "range_cm-1": [609, 675], "kinetic_energy_percent": {"O": 91}}], "zero_point_energy_meV_per_atom": 65.4, "vibrational_free_energy_meV_per_atom": {"50 K": 65, "100 K": 64, "200 K": 55, "298 K": 39, "600 K": -46, "1000 K": -215}, "vibrational_entropy_J_per_K_mol_atoms": {"50 K": 1.2, "100 K": 4.5, "200 K": 12.2, "298 K": 19.1, "600 K": 34.2, "1000 K": 46.3}, "isochoric_heat_capacity_J_per_K_mol_atoms": {"50 K": 2.7, "100 K": 7.4, "200 K": 15.1, "298 K": 19.2, "600 K": 23.2, "1000 K": 24.3}, "isochoric_specific_heat_at_298_K_J_per_g_K": 0.36, "mean_on_site_force_constant_N_per_m": {"Dy": 228, "Ni": 223, "Mn": 472, "O": 201}, "rms_displacement_along_one_axis_at_298_K_Å": {"Dy": 0.064, "Ni": 0.06, "Mn": 0.053, "O": 0.072}, "rms_displacement_along_one_axis_at_0_K_Å": {"Dy": 0.03, "Ni": 0.037, "Mn": 0.033, "O": 0.053}, "rms_displacement_by_axis_at_298_K_Å": {"Dy": {"a": 0.066, "b": 0.06, "c": 0.065}, "Ni": {"a": 0.061, "b": 0.061, "c": 0.059}, "Mn": {"a": 0.053, "b": 0.053, "c": 0.053}, "O": {"a": 0.072, "b": 0.071, "c": 0.073}}}, "ground_state": {"method": "r²SCAN+U", "program": "our DFT code", "energy_above_hull_meV_per_atom": 0, "magnetic_order_without_4f_moments": "ferromagnetic"}, "notes_on_the_results": {"notes": ["The zone's boundary is listed only where a wave doubles the cell. The softest mode there has 70% of its kinetic energy on Dy and 14% on O, and moves the atoms mostly along a. Dy moves furthest.", "The forces are those of its calculated ferromagnetic order at 0 K."]}, "run_times": {"this_property": ["Our DFT code, r²SCAN+U single point, 145 runs (spin-polarised): from 21 s (20 atoms, 128 k-points) to 1.9 min (40 atoms, 64 k-points) on 16 vCPUs (AMD EPYC), summing to 3.1 h.", "Our DFT code, PBEsol+U single point (20 atoms, 48 k-points, spin-polarised): 25 s on 4 vCPUs (AMD EPYC).", "Our DFT code, PBEsol+U single point (20 atoms, 200 k-points, spin-polarised): 28 s on 16 vCPUs (AMD EPYC).", "Our DFT code, PBEsol+U relaxation (20 atoms, 48 k-points, spin-polarised, 6 steps): 51 s on 16 vCPUs (AMD EPYC).", "Our DFT code, PBEsol+U single point with band energies, 4 runs (20 atoms, 200 k-points, spin-polarised): from 30 s (bands at 10 k-points) to 40 s (bands at 115 k-points) on 16 vCPUs (AMD EPYC), summing to 2.2 min.", "Our DFT code, PBEsol+U DFPT permittivity and Born charges with their ground state (20 atoms, 72 k-points, 384-point k-mesh for the field's response in a reduced basis, spin-polarised): 6.1 min on 16 vCPUs (AMD EPYC).", "phonopy, phonon spectrum and thermal properties from given force constants (20 atoms): 7 s on 4 vCPUs (AMD EPYC).", "phonopy, phonon density of states from given force constants (20 atoms): 4 s on 4 vCPUs (AMD EPYC).", "phonopy, phonon dispersion from given force constants (20 atoms): 2 s on 4 vCPUs (AMD EPYC).", "Together these used 52 vCPU-hours."]}}